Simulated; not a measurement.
{"material": "amorphous As₁₀Se₉₀", "family": "selector and phase-change alloys", "design": {"base": "Se", "second": "As", "second_percent": 10, "third": null, "third_percent": 0, "fourth": null, "fourth_percent": 0}, "nominal_atomic_percent": {"As": 10.0, "Se": 90.0}, "method": "One cell of this glass, which learned potentials quenched from the melt and DFT then relaxed. One cell's values scatter about the glass's. The melts were cooled under a load, which was chosen to bring six trial glasses near their measured densities. So fast a quench leaves more disorder than a real glass has, and the composition may really crystallise or unmix. VASP then calculated the cells in r²SCAN+rVV10 at one k-point, without spin. A cell counts as relaxed if no force is over 0.15 eV/Å. A learned potential proposes how the ions follow a strain or a field, and directions in which it slides are pinned. That can leave one cell's modulus a fifth too high. The moduli are Voigt's averages, an upper bound. Neighbours are counted within 0.4 Å of the sum of their covalent radii but not across four-membered rings, and their means are over the atoms. The mean bond length averages each kind of bond's median. The formation energy is from the elements' crystals and molecules, whose runs had their own cutoff and k-meshes, with no correction. The electrons' responses are plain r²SCAN's. The spectrum is of independent electrons on a finer mesh, with the empty bands raised by HSE06's shift. Tauc's line is fitted where α is 100,000 to 400,000 per cm. The index is at 1550 nm, from that spectrum alone. The index leaves out the defects' absorption, below the Tauc gap or under 0.25 eV in r²SCAN. A nearly gapless cell's index can be a fifth from the others'.", "check_against_measurements": {"summary": "Against measurements on chalcogenide films and glasses, this method's mean error, and its root-mean-square error in a change, were: density 3% low and 4% (32 cases, and 1 with no value); Young's modulus 14% low and 20% (32 cases); index 7% high and 11% (18 cases); dielectric constant κ 4% high and 24% (8 cases, and 2 with no value); Tauc gap 22% low and 29% (27 cases). Over amorphous materials of all sorts, they were 1% high and 2% for 50 bond lengths, and 1% high and 13% for 53 coordination numbers. Between like materials the Tauc gap did no better than predicting no change. There were too few cases to judge dielectric constant κ. No formation energy or thermal conductivity was compared.", "properties": {"density": {"bar": "met", "least_change_taken_as_resolved": "10%"}, "Young's modulus": {"bar": "missed, with an error in a change of 20%, against a bar of 13% and 44% for predicting no change", "least_change_taken_as_resolved": "22%"}, "refractive index": {"bar": "missed, with an error in a change of 11%, against a bar of 3.5% and 22% for predicting no change", "least_change_taken_as_resolved": "13%"}, "mean bond length": {"bar": "missed, with an error in a change of 2.7% among films, against a bar of 2% and 22% for predicting no change", "least_change_taken_as_resolved": "4%"}, "mean coordination number": {"bar": "missed, with an error in a change of 13% (15% among films), against a bar of 10% and 69% for predicting no change", "least_change_taken_as_resolved": "17%"}}, "failed": {"Tauc gap, between like materials": "an error in a change of 29%, against a bar of 9% and 24% for predicting no change"}}, "atoms_in_the_cell": {"As": 10, "Se": 90}, "density_g_per_cm3": 4.349, "youngs_modulus_gpa": 15.178, "mean_coordination": 2.1, "mean_bond_length_angstrom": 2.381, "formation_energy_ev_per_atom": 0.062, "static_dielectric_constant": 10.01, "refractive_index": 2.762, "tauc_gap_ev": 1.541, "bulk_modulus_gpa": 11.888, "shear_modulus_gpa": 5.895, "electronic_dielectric_constant": 7.633, "hse06_gap_between_levels_at_gamma_ev": 1.737, "failures": [], "structure_from_the_learned_potential": {"cubic_cell_side_angstrom": 14.508, "positions_angstrom": {"As": [[1.658, 6.005, 12.522], [11.146, 3.642, 10.305], [9.532, 7.557, 8.325], [7.53, 11.689, 3.92], [14.109, 2.384, 1.754], [0.707, 12.157, 11.917], [13.442, 2.901, 7.582], [13.064, 2.381, 13.146], [4.646, 11.911, 11.427], [8.231, 7.018, 0.611]], "Se": [[5.179, 11.223, 3.814], [4.828, 1.434, 0.23], [1.841, 0.922, 5.565], [3.57, 2.447, 3.533], [8.589, 5.286, 10.964], [12.809, 11.036, 8.636], [3.097, 8.929, 11.553], [10.788, 3.839, 2.822], [12.037, 5.942, 10.566], [6.472, 7.128, 6.094], [6.958, 0.758, 0.949], [7.761, 11.77, 6.382], [8.653, 9.175, 9.873], [3.97, 14.498, 5.854], [3.304, 0.809, 1.914], [8.018, 0.404, 4.262], [2.438, 12.058, 10.267], [13.879, 12.633, 1.943], [11.347, 3.95, 6.95], [8.084, 9.447, 3.198], [14.293, 14.084, 10.817], [14.08, 9.635, 13.282], [5.67, 6.664, 2.649], [3.923, 6.775, 12.188], [12.008, 9.919, 12.221], [9.684, 13.833, 2.966], [11.836, 12.299, 0.821], [1.498, 13.513, 13.759], [9.186, 11.98, 12.513], [4.577, 14.244, 10.795], [6.566, 5.419, 4.525], [10.63, 6.148, 2.614], [1.498, 9.213, 6.435], [5.45, 4.951, 1.155], [10.906, 3.316, 12.678], [8.636, 8.096, 6.166], [2.04, 3.919, 7.685], [12.994, 3.52, 3.59], [13.054, 0.583, 6.906], [3.292, 12.277, 0.12], [1.328, 8.412, 10.137], [3.577, 3.31, 11.045], [2.326, 4.266, 2.573], [2.659, 11.286, 6.559], [7.727, 4.675, 0.391], [13.011, 12.87, 4.108], [10.585, 6.655, 0.306], [7.584, 7.969, 12.996], [13.35, 2.641, 9.981], [9.495, 12.426, 10.28], [4.789, 10.525, 6.065], [2.909, 5.036, 9.556], [5.863, 9.217, 14.019], [9.9, 12.626, 6.693], [2.699, 5.757, 4.456], [7.002, 12.778, 13.216], [12.542, 7.23, 6.986], [10.559, 0.048, 10.387], [13.548, 6.047, 8.819], [1.572, 6.961, 0.238], [2.516, 7.961, 8.125], [8.495, 1.722, 7.962], [12.15, 9.177, 10.01], [0.687, 14.405, 7.464], [14.508, 9.616, 3.417], [4.941, 1.05, 7.72], [8.091, 5.688, 8.696], [14.45, 6.514, 5.664], [3.757, 4.576, 6.142], [12.209, 14.146, 11.966], [11.238, 10.031, 1.07], [6.364, 4.319, 11.261], [2.304, 9.767, 2.951], [7.549, 2.166, 2.762], [5.768, 11.372, 9.343], [13.842, 7.597, 0.135], [6.824, 0.568, 10.811], [6.472, 2.73, 7.141], [11.508, 10.822, 6.743], [2.043, 3.628, 12.905], [13.942, 7.327, 3.533], [11.7, 0.267, 3.761], [2.608, 10.059, 0.621], [10.433, 9.622, 3.244], [14.016, 4.129, 0.113], [6.848, 11.155, 0.413], [12.325, 1.216, 0.622], [9.992, 2.142, 6.241], [6.928, 2.333, 12.364], [6.303, 9.093, 9.497]]}}, "structure_relaxed_by_dft": {"cubic_cell_side_angstrom": 14.422, "positions_angstrom": {"As": [[1.803, 5.919, 12.453], [11.153, 3.585, 10.332], [9.534, 7.453, 8.306], [7.445, 11.601, 3.818], [13.835, 2.217, 2.126], [0.638, 12.07, 11.892], [13.447, 3.042, 7.68], [13.002, 2.391, 13.288], [4.543, 11.816, 11.288], [8.153, 6.952, 0.408]], "Se": [[5.098, 11.033, 3.569], [4.738, 1.437, 0.266], [1.859, 0.928, 5.591], [3.538, 2.495, 3.57], [8.511, 5.236, 10.898], [12.564, 11.403, 8.648], [3.108, 8.896, 11.494], [10.472, 3.941, 2.794], [11.867, 5.967, 10.461], [6.637, 7.155, 6.008], [6.787, 0.6, 1.024], [7.507, 11.524, 6.281], [8.626, 9.278, 9.618], [4.014, 14.41, 5.749], [3.126, 0.9, 1.923], [8.183, 0.35, 4.247], [2.308, 11.985, 10.158], [14.031, 12.495, 2.044], [11.309, 4.027, 7.084], [8.11, 9.377, 3.097], [14.123, 14.05, 10.887], [13.823, 9.39, 13.154], [5.689, 6.621, 2.602], [4.051, 6.757, 12.044], [11.764, 9.709, 12.062], [9.872, 13.686, 2.951], [11.991, 12.254, 0.868], [1.502, 13.441, 13.68], [9.045, 11.886, 12.354], [4.447, 14.181, 10.753], [6.598, 5.404, 4.482], [10.467, 6.281, 2.63], [1.304, 9.448, 6.479], [5.45, 4.889, 1.123], [10.951, 3.514, 12.743], [8.867, 7.924, 6.027], [2.194, 3.649, 7.541], [12.546, 3.466, 3.782], [13.061, 0.721, 6.94], [3.291, 12.174, 0.151], [1.325, 8.278, 10.102], [3.56, 3.235, 10.901], [2.291, 4.35, 2.677], [2.703, 11.331, 6.458], [7.711, 4.577, 0.288], [13.109, 12.467, 4.22], [10.549, 6.731, 0.311], [7.507, 7.914, 12.722], [13.438, 2.778, 10.096], [9.326, 12.446, 10.148], [4.615, 10.156, 5.714], [2.734, 4.924, 9.441], [5.809, 9.115, 13.869], [9.485, 12.704, 6.731], [2.755, 5.831, 4.547], [6.856, 12.669, 13.057], [12.5, 7.316, 6.875], [10.429, 0.165, 10.356], [13.478, 6.236, 8.826], [1.506, 6.871, 0.225], [2.367, 7.992, 7.988], [8.5, 1.69, 7.903], [12.119, 9.322, 9.769], [0.751, 14.368, 7.55], [14.394, 9.329, 3.133], [5.04, 0.943, 7.645], [7.884, 5.744, 8.654], [0.026, 6.441, 5.652], [3.903, 4.54, 6.1], [12.0, 14.09, 11.98], [11.366, 9.989, 1.119], [6.238, 4.282, 11.172], [2.298, 9.568, 2.803], [7.571, 2.047, 2.771], [5.664, 11.371, 9.166], [13.652, 7.182, 14.21], [6.706, 0.573, 10.753], [6.491, 2.739, 7.166], [11.349, 11.17, 6.7], [2.161, 3.515, 12.834], [13.957, 7.02, 3.449], [11.859, 0.021, 4.05], [2.566, 9.946, 0.476], [10.444, 9.649, 3.268], [14.15, 3.916, 0.44], [6.817, 11.054, 0.356], [12.115, 1.2, 0.772], [10.061, 2.209, 6.246], [6.863, 2.33, 12.318], [6.259, 9.105, 9.28]]}}, "run_times": ["melt and quench on a learned NEP in LAMMPS, and an anneal on PET-MAD-S 1.6, 6 runs (100 atoms): 1,064 to 1,419 s each on 4 vCPUs (AMD EPYC, Intel Xeon).", "r²SCAN+rVV10 relaxation in VASP, 6 runs (100 atoms): 663 to 2,083 s each on 16 vCPUs (AMD EPYC, Intel Xeon).", "r²SCAN response to a field in VASP, 4 runs (100 atoms): 1,435 to 2,652 s each on 16 vCPUs (AMD EPYC).", "r²SCAN+rVV10 force constants in VASP, 4 runs (100 atoms): 408 to 876 s each on 16 vCPUs (AMD EPYC, Intel Xeon).", "r²SCAN+rVV10 elastic constants in VASP, 6 runs (100 atoms): 804 to 1,569 s each on 16 vCPUs (AMD EPYC, Intel Xeon).", "HSE06 levels in VASP, 4 runs (100 atoms): 183 to 246 s each on 16 vCPUs (AMD EPYC, Intel Xeon).", "r²SCAN optical spectrum in VASP, 4 runs (100 atoms): 616 to 872 s each on 16 vCPUs (AMD EPYC)."]}